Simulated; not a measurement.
{"formula": "NaCrF6", "space_group": "Pnma", "property": "surface energy and band edges", "of": {"face": "(1 0 2)", "termination": "half a plane of F, with F at 0.30 Å, half a plane of F at 0.67 Å, Na at 0.99 Å, half a plane of Cr at 1.59 Å, CrF4 at 1.73 Å, half a plane of F at 2.44 Å, NaF at 2.75 Å, half a plane of F at 3.22 Å and 2 F at 3.49 Å beneath it as cut"}, "method": {"name": "r²SCAN+U (U = 1 eV on Cr) on a slab", "program": "dft"}, "notes": ["The cut isn't flat, but goes round some atoms.", "The cut breaks 11.8 Na–F (2.30 to 2.46 Å) bonds per nm², for the two new faces together.", "In the slab, the orbitals that have a U started from the crystal's own filling. The free atoms were slightly shaken. The outer ions' other fillings weren't searched, and one may lie lower.", "The slab is bare and stoichiometric. A learned potential (PET-OMat) chose its cut and starting positions, from which r²SCAN+U relaxed it, with its middle held.", "The remaining notes are on the crystal's structure and ground state.", "In our tests on five chlorides and bromides, the gap in r²SCAN with a U was up to 1.5 eV too narrow. We have tested no fluoride, whose gap may be several eV too narrow.", "r²SCAN+U can choose the wrong magnetic order, or give one to a crystal that really has none."], "caution": "Some of these results are doubtful; see the notes after them.", "structure": {"cell": {"a": 9.417, "b": 5.836, "c": 7.603}, "sites": [["Na", "4c", 0.0028, 0.25, 0.1651], ["Cr", "4c", 0.23, 0.25, 0.6169], ["F", "4c", 0.1653, 0.25, 0.4003], ["F", "4c", 0.305, 0.25, 0.8217], ["F", "8d", 0.1072, 0.0339, 0.6749], ["F", "8d", 0.1419, 0.5365, 0.0494]], "relaxed_in": "r²SCAN+U (U = 1 eV on Cr)", "starting_structure": "a calculated one from the Materials Project", "slab": {"atoms": 96, "thickness_A": 10.6, "surface_cell": {"a": 5.84, "b": 20.31, "gamma": 90.0}}}, "values": {"surface_energy_J_per_m2": null, "ionisation_energy_eV": null, "electron_affinity_eV": null}, "ground_state": {"method": "r²SCAN+U", "program": "dft", "energy_above_hull_meV_per_atom": 0, "magnetic_order": "ferromagnetic", "kind_of_order_is_decided_in_this_method": false}, "notes_on_the_results": {"notes": ["The slab, or the cell that it's set against, may not have kept the crystal's state of spins and orbitals, since the slab has under a quarter of that cell's gap. So its figures are unreliable, and none is given as a value.", "The remaining notes are on the crystal's structure and ground state.", "The magnetic order is undecided, since the lowest states are too close to rank with confidence.", "The gap depends on the order: in r²SCAN+U and on the same k-points, another state, with opposed spins and no net moment, has a gap that is 0.13 eV wider."], "on_the_method": {"known_error": "None applies, since it gives no value."}}, "run_times": {"this_property": ["The learned potential PET-OMat, first guess at the structure, which DFT may not use (32 atoms): 13 s on 4 vCPUs (AMD EPYC).", "The learned potential PET-OMat, screening and relaxations of candidate slabs, 4 runs: from 4.9 min (at most 96 atoms, 1 face) to 12 min (at most 96 atoms, 10 faces) on 16 vCPUs (AMD EPYC), summing to 28 min.", "r²SCAN+U relaxation in a fixed cell, 12 runs (spin-polarised): from 1.7 min (32 atoms, 75 k-points, 5 steps) to 37 min (96 atoms, 8 k-points, cell with vacuum, 15 steps) on 16 vCPUs (AMD EPYC), summing to 97 min.", "r²SCAN+U single point, 15 runs (spin-polarised): from 17 s (32 atoms, 90 k-points) to 14 min (96 atoms, 30 k-points, cell with vacuum) on 16 vCPUs, summing to 34 min.", "r²SCAN+U single point with band energies, 4 runs (spin-polarised): from 12 s (32 atoms, 54 k-points, bands at 1 k-point) to 6.8 min (96 atoms, 15 k-points, bands at 22 k-points, cell with vacuum) on 16 vCPUs (AMD EPYC), summing to 18 min.", "r²SCAN+U single point with band energies (32 atoms, 24 k-points, bands at 1 k-point, spin-polarised): 62 s on 4 vCPUs (Intel Xeon).", "HSE06 single point with band energies (32 atoms, 24 k-points, bands at 3 k-points, spin-polarised): 59 s on 16 vCPUs (AMD EPYC).", "HSE06 single point, with its SCF unconverged, 3 runs (64 atoms, 6 k-points, spin-polarised, cell with vacuum): 9.9 to 14 min each on 16 vCPUs (AMD EPYC), summing to 34 min.", "HSE06 single point, unfinished, 3 runs (64 atoms, 6 k-points, spin-polarised, cell with vacuum): 6.7 h each on 16 vCPUs (AMD EPYC), summing to 20 h.", "Together these used 376 vCPU-hours.", "These runs were for 5 cuts of its faces together."]}}